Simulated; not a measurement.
{"formula": "LaCu4GeP2", "space_group": "P4/nmm", "property": "vacancy", "of": {"defect": "P vacancy", "charge": 0}, "method": {"name": "r²SCAN supercell, relaxed in a fixed cell", "program": "dft", "known_error": "In 25 pure metals the vacancy's energy was 0.3 eV from the measured one on average and up to 1.1 eV off; no alloy or metallic compound was checked, and of magnetic compounds only two oxides, whose O vacancies were 0.3 and 0.9 eV too high."}, "notes": ["It is in a supercell of 64 atoms that repeats every 11.1 Å.", "In the compound the chemical potential of P is at most its element's, and wherever it is lower, the vacancy costs less by as much."], "values": {"formation_energy_with_its_atom_put_in_its_element_eV": 1.44, "the_same_with_no_atom_moved_eV": 2.17, "element_as": "black P (space group Cmce; measured enthalpies usually start from red P or else from white P, which lies higher)", "change_of_net_moment_muB": 0.0}, "structure": {"origin_choice": 2, "cell": {"a": 5.781, "c": 7.553}, "sites": [["La", "2c", 0.25, 0.25, 0.0118], ["Cu", "8j", 0.014, 0.014, 0.6792], ["Ge", "2c", 0.25, 0.25, 0.4794], ["P", "4f", 0.75, 0.25, 0.1544]], "relaxed_in": "r²SCAN", "starting_structure": "a calculated one, made by putting other elements into a structure from the Materials Project or the Crystallography Open Database and relaxing it with the learned potential PET-OMat"}, "ground_state": {"method": "r²SCAN", "program": "dft", "energy_above_hull_meV_per_atom": 57, "magnetic_order": "none"}, "notes_on_the_results": {"notes": ["Relaxing moves the nearest atoms: 1 P by 0.12 Å inwards; 4 Cu by between 0.37 Å inwards and 0.46 Å outwards. That counts only the distance from the site, and the whole move is up to 1.86 Å. The distances that shorten by 0.4 Å or more, to under 3.6 Å, are 1 Cu–Cu from 3.05 to 2.48 Å, 1 Cu–Cu from 4.09 to 2.56 Å, 1 Cu–Cu from 3.96 to 2.80 Å, 1 Cu–Cu from 3.96 to 2.90 Å, 1 Cu–Cu from 4.90 to 3.08 Å, 1 Cu–Ge from 4.68 to 3.01 Å and 4 more, which may include new bonds.", "A learned potential (PET-OMat) gave DFT its first guess. It also pushed the atoms around this vacancy to look for other minima, and the lowest that it reached in that way led DFT to the form that counts. Such a search can miss a still lower one. Also relaxed: the same site from its first guess, 0.54 eV higher (its largest move is Cu's 0.22 Å and its shortest new contact is Cu–Cu at 2.64 Å). That comparison is only on the relaxation's coarser k-points."]}, "run_times": {"this_property": ["The learned potential PET-OMat, relaxations of a supercell with a vacancy (63 atoms, 1 defect position): 57 s on 16 vCPUs (AMD EPYC).", "r²SCAN relaxation in a fixed cell, 3 runs (16 k-points): from 98 s (64 atoms, 5 steps) to 2.4 min (63 atoms, 5 steps) on 16 vCPUs (Intel Xeon), summing to 5.8 min.", "r²SCAN single point, 8 runs: from 19 s (16 atoms, 576 k-points) to 9.2 min (63 atoms, 144 k-points) on 16 vCPUs (Intel Xeon), summing to 25 min.", "r²SCAN single point (16 atoms, 64 k-points): 19 s on 4 vCPUs (Intel Xeon).", "Together these used 8.6 vCPU-hours.", "Its runs, timed or not, include those on the perfect crystal, but not any shared ones behind its element's energy."]}}